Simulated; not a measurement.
{"formula": "Fr2CdBr2Cl2", "space_group": "I4/mmm", "property": "electric field gradients and quadrupole couplings", "method": {"name": "r²SCAN+rVV10", "program": "dft", "known_error": "In our tests on 74 crystals, 83 quadrupole couplings of various elements lay typically 10% from the measured ones, and within 25% four times in five, though small ones can be far off."}, "notes": ["The gradients are for atoms at rest. Vzz is the tensor's principal value of largest size. A coupling is the size of eQVzz/h, for the isotope's tabulated quadrupole moment Q (Stone, IAEA, INDC(NDS)-0833, 2021).", "We haven't compared a gradient at Fr with measurement, so the known error doesn't cover it.", "The values leave out spin–orbit coupling.", "The remaining notes are on the crystal's structure and ground state.", "Nearly all the compounds of Fr from which the hull is built are copies of like elements' compounds, so a missing competing phase is likelier than usual.", "The gap of a halide in r²SCAN+rVV10 is typically 25 to 35% too narrow, by our tests.", "With spin–orbit coupling a gap in r²SCAN+rVV10 is usually too narrow, so it needn't be nearer the real one than the gap without."], "values": {"sites": {"Fr": {"Vzz_1e21_V_per_m2": 2.32, "asymmetry": 0.0}, "Cd": {"Vzz_1e21_V_per_m2": -4.86, "asymmetry": 0.0}, "Br": {"Vzz_1e21_V_per_m2": 17.5, "asymmetry": 0.0, "isotope": "79Br", "quadrupole_coupling_size_MHz": 131, "highest_NQR_line_MHz": 65.3}, "Cl": {"Vzz_1e21_V_per_m2": 11.3, "asymmetry": 0.11, "Vzz_axis": "at right angles to c (towards a neighbouring Cd)", "isotope": "35Cl", "quadrupole_coupling_size_MHz": 22.2, "highest_NQR_line_MHz": 11.1}}}, "structure": {"cell": {"a": 5.338, "c": 17.688}, "sites": [["Fr", "4e", 0, 0, 0.3623], ["Cd", "2a", 0, 0, 0], ["Br", "4e", 0, 0, 0.1541], ["Cl", "4c", 0, 0.5, 0]], "relaxed_in": "r²SCAN+rVV10", "starting_structure": "a guess, made by putting other elements into another crystal's structure, with its cell estimated from like compounds, by learned potentials and a fit to DFT's volumes"}, "ground_state": {"method": "r²SCAN+rVV10", "program": "dft", "energy_above_hull_meV_per_atom": 0, "magnetic_order": "none"}, "notes_on_the_results": {"notes": ["Among the atoms of Cl, Vzz lies along 2 different directions.", "By Löwdin's projections, Cl's p orbital along the axis of Vzz holds 1.83 electrons, and the two across it 1.96 each on average. These counts move charge from anions to cations, so they compare only between sites with like neighbours, and to about 0.03 electron. In our tests an imbalance of under 0.2 electron followed the gradient poorly."]}, "run_times": {"this_property": ["r²SCAN+rVV10 single point with electric field gradients (7 atoms, 147 k-points): 27 s on 4 vCPUs (Intel Xeon).", "r²SCAN+rVV10 single point (7 atoms, 147 k-points): 34 s on 4 vCPUs (Intel Xeon).", "Together these used 4.1 vCPU-minutes."]}}